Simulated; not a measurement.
{"formula": "YbPSe4", "space_group": "P-1", "property": "magnetic ground state among collinear orders", "method": {"name": "r²SCAN+rVV10", "program": "dft", "known_error": "On compounds of Ce, Yb and the actinides in our tests, it told rightly whether a magnet has a net moment or is an antiferromagnet in 29 of 41, and gave moments to 30 of 43 that have no magnetic order. Its competing phases and elements may have used any of our builds. Put on one zero, their energies agreed within 0.13 meV per atom in nine of ten, but about one magnetic run in fifty ended in another state."}, "notes": ["The moments are spins alone, and a site's is that within a sphere whose radius is about 0.4 of its atom's shortest bond.", "A label such as Se4 counts that element's sites, in the structure's order.", "The values with spin–orbit coupling rest on a further run, with no atom moved and the spins started along c. All the others leave it out.", "r²SCAN binds trivalent Yb too weakly, by about 0.6 eV for each Yb atom beyond its usual error, and divalent YbCl₂ by 0.4, in our tests against measurement. It also puts Yb's filled 4f levels too high, which narrows the gap of a compound of divalent Yb or closes it.", "r²SCAN+rVV10 can give a metal moments that are too large, or that the real one lacks, and can choose the wrong order."], "caution": "Some of these results are doubtful; see the notes after them.", "structure": {"cell": {"a": 6.683, "b": 6.807, "c": 6.992, "alpha": 82.72, "beta": 88.1, "gamma": 83.07}, "sites": [["Yb", "2i", 0.2131, 0.2002, 0.0665], ["P", "2i", 0.2953, 0.768, 0.7956], ["Se", "2i", 0.0819, 0.0427, 0.7328], ["Se", "2i", 0.1037, 0.5345, 0.753], ["Se", "2i", 0.3888, 0.755, 0.1001], ["Se", "2i", 0.438, 0.2398, 0.3951]], "relaxed_in": "r²SCAN+rVV10", "starting_structure": "a guess, made by putting other elements into another crystal's structure, and relaxing or resizing it with learned potentials"}, "values": {"magnetic_order": "antiferromagnetic", "kind_of_order_is_decided_in_this_method": true, "net_moment_μB_per_formula_unit": 0.0, "site_moments_μB": {"Yb": [0.59, -0.59], "Se4": [0.06, -0.06]}, "with_spin_orbit": {"sizes_of_spin_moments_μB": {"Yb": 0.52}}, "without_it_on_the_same_k_points": {"sizes_of_spin_moments_μB": {"Yb": 0.59}}, "list_of_orders": [{"order": "the ground state's order (spins opposed in all of the Yb–Yb pairs at 4.37 Å, none at 4.57 Å, none at 4.70 Å and 1/3 at 6.99 Å)", "energy_meV_per_magnetic_atom": -6.8}, {"order": "spins opposed in none of the Yb–Yb pairs at 4.37 Å, none at 4.57 Å, all at 4.70 Å and none at 6.99 Å", "energy_meV_per_magnetic_atom": -6.4}, {"order": "spins opposed in all of the Yb–Yb pairs at 4.37 Å, all at 4.57 Å, none at 4.70 Å and 2/3 at 6.99 Å", "energy_meV_per_magnetic_atom": -5.6}, {"order": "spins opposed in all of the Yb–Yb pairs at 4.37 Å, none at 4.57 Å, none at 4.70 Å and 2/3 at 6.99 Å", "energy_meV_per_magnetic_atom": -5.3}, {"order": "parallel spins", "energy_meV_per_magnetic_atom": 0}]}, "ground_state": {"method": "r²SCAN+rVV10", "program": "dft", "energy_above_hull_meV_per_atom": 14}, "notes_on_the_results": {"notes": ["By their coarse meshes of k-points, the list's energies can be several meV off.", "Spins are opposed in all of the Yb–Yb pairs at 4.37 Å and in none at 4.57 Å.", "This is the lowest state found from 22 collinear starts. The list's distances and energies, per Yb, are from rougher runs with fewer k-points, on the structure relaxed from parallel spins. With the two compared states relaxed and with the full k-points, this state lies 7.0 meV per Yb below parallel spins. The list leaves out further states, from −5.1 up.", "With an open 4f shell on Yb, the crystal may really have a gap: in our tests r²SCAN left none in NaYbS₂, to which HSE06 gave 2.2 eV."]}}